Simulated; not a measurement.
{"material": "R32 Ni₃Se₂(10-11) on Fm-3m Co₂MnAl(110)", "family": "joints between two conductors", "design": {"substrate": "Co2MnAl", "film": "Ni3Se2", "fit": 1}, "method": "One abrupt interface between two stoichiometric slabs in vacuum, at 0 K, with the film strained to the substrate. Indices are on the axes of each space group's standard setting. Each crystal was relaxed beforehand in r²SCAN+rVV10 in VASP. The learned potential PET-MAD ranked its faces and endings, and with D3 chose the arrangement, and but for magnetic metals and some other magnets set the film's thinning and inner displacements and each slab's far face, which DFT holds as they are. r²SCAN+rVV10 in our DFT code (PAW, 480 eV, dipole correction) relaxed up to 6 Å on each side of the interface, and the same atoms of each slab alone, for up to three pairs of endings. The values are those of the pair with the highest work of separation less the cost of its two cuts, which is the potential's less what the bare slabs gain in DFT.", "check_against_measurements": {"summary": "The works were compared with published values for 30 pairs. The 6 pairs of solid elements, whose values rest on estimated surface energies, were 0.27 J/m² off (root mean square), but the 24 of a metal on a carbide, nitride or boride, mostly measured as liquid drops and then raised by 28% (the median by which the solid metals' calculated surface energies exceed their liquids' measured surface tensions), were 1.3 J/m² too high on average, and their differences hardly beat predicting none (1.15 against 1.26 J/m²). The work functions of 41 faces, nearly all of elements, were 0.31 eV off, and 0.11 eV too low on average. Works between other compounds, and the distance, are unchecked. About a fifth of the library was added after this comparison: most of its magnets, ordered alloys and semimetals, every crystal of over 24 atoms, and those with Pr, Nd or a noble gas.", "properties": {"work of separation": {"bar": "missed, with an error in a change of 1.18 J/m², against a bar of 0.45 and 1.44 for predicting no change", "least_change_taken_as_resolved": "1.45 J/m²"}, "contact potential": {"bar": "missed, with an error in a change of 0.41 eV, against a bar of 0.30 and 0.82 for predicting no change", "least_change_taken_as_resolved": "0.45 eV"}}}, "warnings": ["r²SCAN often makes a magnetic metal's moments too large, as it may Co₂MnAl's.", "Nothing tests how far the two crystals would react in time, or whether this interface could be grown. Other faces, endings or oxygen contents can give very different values."], "substrate": {"formula": "Co2MnAl", "space_group": "Fm-3m", "lattice_lengths_A": [5.646, 5.646, 5.646], "face": "(110)", "cells_in_the_ending": 1, "outer_planes_before_relaxing": "Co₂MnAl, Co₂MnAl at 2.0 Å", "on_the_relaxed_bare_face": "each element's outermost atom lies at a depth of 0.0 Å for Co, 0.1 Å for Mn and 0.1 Å for Al", "bare_work_function_eV": 4.83}, "film": {"formula": "Ni3Se2", "space_group": "R32", "lattice_lengths_A": [5.96, 5.96, 7.173], "face": "(10-11)", "cells_in_the_ending": 1, "outer_planes_before_relaxing": "NiSe, Ni at 1.1 Å, NiSe at 2.1 Å", "on_the_relaxed_bare_face": "each element's outermost atom lies at a depth of 0.0 Å for Se and 0.3 Å for Ni", "note": "The lattice lengths are the unstrained crystal's, and the bare levels the strained film's.", "bare_work_function_eV": 4.64}, "fit": "4 cells of Ni₃Se₂(10-11) on 3 of Co₂MnAl(110), with [10-1-2] along [001], in 67.6 Å² and 132 atoms; the film is strained by +0.5% and −4.2% in the plane and +1.9% along its normal", "values": {"work_of_separation_J_per_m2": 2.34, "shortest_distance_across_A": 2.32, "contact_potential_eV": -0.19}, "standard_errors": {}, "definitions": {"work_of_separation_J_per_m2": "The energy to part the interface into two relaxed slabs, with the film still strained.", "shortest_distance_across_A": "The shortest distance between an atom of the substrate and one of the film.", "contact_potential_eV": "The film's work function less the substrate's, on the bare faces that join."}, "search": ["the learned potential PET-MAD, with D3's dispersion, relaxed 32 placings, and has a work of separation of 2.23 J/m² for this one", "Co₂MnAl ends, before relaxing and in one cell of its face, in Co₂MnAl, Co₂MnAl at 2.0 Å", "Ni₃Se₂ ends, before relaxing and in one cell of its face, in NiSe, Ni at 1.1 Å, NiSe at 2.1 Å", "Ni₃Se₂ is chiral, and the search may have laid it in either hand", "the potential has no spin, and was given Ni in place of Co and Cr in place of Mn", "in the search, magnetic Co₂MnAl kept its bulk's structure throughout"], "other_endings": [], "bonding": "shortest distance across 2.32 Å (Se–Co, the film's atom first); contacts within 1.17 times their covalent radii and 0.7 Å of both atoms' shortest: Se–Co 10.4 per nm² at 2.32–2.84 Å, Ni–Co 10.4 per nm² at 2.32–2.83 Å, Se–Mn 3.0 per nm² at 2.37–2.62 Å, Ni–Mn 4.4 per nm² at 2.43–3.05 Å, Ni–Al 4.4 per nm² at 2.46–2.75 Å, Se–Al 3.0 per nm² at 2.50–2.68 Å", "magnetism": ["bulk Co₂MnAl is ferromagnetic, with 0.8 µB on Co and 2.9 µB on Mn and 4.1 µB for each formula unit, which came lowest from 10 collinear starts in VASP's r²SCAN before it was relaxed, by 54 meV for each magnetic atom; longer and non-collinear orders weren't tried, and the real crystal's may differ", "in our DFT code's spheres, which differ from VASP's, its magnetic atoms nearest the interface have 1.3 to 1.7 µB on Co and 3.1 to 3.5 µB on Mn, against 1.5 µB on Co and 3.4 µB on Mn at the bare face; inside the slab they have 0.8 µB on Co and 2.8 µB on Mn", "with spins started as in the bulk, the joined cell has 89.3 µB, and its parts 88.8"], "moments_of_the_structures_atoms_bohr_magnetons": [1.43, 1.43, 3.42, -0.11, 1.02, 1.02, 2.88, -0.11, 0.85, 0.84, 2.84, -0.1, 0.86, 0.85, 2.81, -0.1, 1.11, 1.06, 2.92, -0.1, 1.26, 1.3, 3.47, -0.07, 1.43, 1.43, 3.42, -0.11, 1.02, 1.02, 2.88, -0.11, 0.85, 0.85, 2.85, -0.1, 0.87, 0.84, 2.81, -0.1, 1.02, 1.12, 3.01, -0.1, 1.7, 1.26, 3.33, -0.07, 1.43, 1.43, 3.42, -0.11, 1.02, 1.02, 2.88, -0.11, 0.85, 0.84, 2.85, -0.1, 0.83, 0.88, 2.81, -0.1, 1.11, 1.08, 2.97, -0.09, 1.35, 1.55, 3.13, -0.08, 0.0, 0.31, -0.14, -0.19, 0.01, 0.0, -0.0, 0.01, 0.09, -0.01, -0.01, -0.17, -0.0, 0.22, 0.01, 0.0, 0.3, -0.12, -0.18, 0.01, 0.0, -0.03, 0.03, 0.01, -0.0, 0.0, 0.04, -0.08, 0.27, 0.02, -0.0, -0.26, 0.13, 0.23, -0.01, -0.0, -0.01, -0.02, -0.12, 0.0, -0.0, 0.04, 0.08, 0.26, 0.02, -0.0, -0.27, 0.13, 0.22, -0.01, 0.0, 0.04, -0.02, -0.04, 0.01, -0.01, 0.02, -0.04, 0.1, -0.01], "structure": {"cell_A": [[0.0, 5.646, 0.0], [-11.976, 0.0, 0.0], [0.0, 0.0, 36.0]], "symbols": "Co Co Mn Al Co Co Mn Al Co Co Mn Al Co Co Mn Al Co Co Mn Al Co Co Mn Al Co Co Mn Al Co Co Mn Al Co Co Mn Al Co Co Mn Al Co Co Mn Al Co Co Mn Al Co Co Mn Al Co Co Mn Al Co Co Mn Al Co Co Mn Al Co Co Mn Al Co Co Mn Al Se Ni Ni Ni Se Se Ni Ni Ni Se Se Ni Ni Ni Se Se Ni Ni Ni Se Se Ni Ni Ni Se Se Ni Ni Ni Se Se Ni Ni Ni Se Se Ni Ni Ni Se Se Ni Ni Ni Se Se Ni Ni Ni Se Se Ni Ni Ni Se Se Ni Ni Ni Se", "substrate_atoms": 72, "positions_from_the_learned_potential_A": [[-7.98, 1.41, 6.52], [-7.98, 4.23, 6.52], [-5.99, 2.82, 6.52], [-5.99, 0.0, 6.52], [-5.99, 4.23, 8.51], [-5.99, 1.41, 8.51], [-7.98, 0.0, 8.51], [-7.98, 2.82, 8.51], [-7.98, 1.41, 10.51], [-7.98, 4.23, 10.51], [-5.99, 2.82, 10.51], [-5.99, 0.0, 10.51], [-5.99, 4.23, 12.5], [-5.99, 1.41, 12.5], [-7.98, 0.0, 12.5], [-7.98, 2.82, 12.5], [-7.98, 1.41, 14.5], [-7.98, 4.23, 14.5], [-5.99, 2.82, 14.5], [-5.99, 0.0, 14.5], [-5.99, 4.23, 16.5], [-5.99, 1.41, 16.5], [-7.98, 0.0, 16.5], [-7.98, 2.82, 16.5], [-3.99, 1.41, 6.52], [-3.99, 4.23, 6.52], [-2.0, 2.82, 6.52], [-2.0, 0.0, 6.52], [-2.0, 4.23, 8.51], [-2.0, 1.41, 8.51], [-3.99, 0.0, 8.51], [-3.99, 2.82, 8.51], [-3.99, 1.41, 10.51], [-3.99, 4.23, 10.51], [-2.0, 2.82, 10.51], [-2.0, 0.0, 10.51], [-2.0, 4.23, 12.5], [-2.0, 1.41, 12.5], [-3.99, 0.0, 12.5], [-3.99, 2.82, 12.5], [-3.99, 1.41, 14.5], [-3.99, 4.23, 14.5], [-2.0, 2.82, 14.5], [-2.0, 0.0, 14.5], [-2.0, 4.23, 16.5], [-2.0, 1.41, 16.5], [-3.99, 0.0, 16.5], [-3.99, 2.82, 16.5], [0.0, 1.41, 6.52], [0.0, 4.23, 6.52], [-9.98, 2.82, 6.52], [-9.98, 0.0, 6.52], [-9.98, 4.23, 8.51], [-9.98, 1.41, 8.51], [0.0, 0.0, 8.51], [0.0, 2.82, 8.51], [0.0, 1.41, 10.51], [0.0, 4.23, 10.51], [-9.98, 2.82, 10.51], [-9.98, 0.0, 10.51], [-9.98, 4.23, 12.5], [-9.98, 1.41, 12.5], [0.0, 0.0, 12.5], [0.0, 2.82, 12.5], [0.0, 1.41, 14.5], [0.0, 4.23, 14.5], [-9.98, 2.82, 14.5], [-9.98, 0.0, 14.5], [-9.98, 4.23, 16.5], [-9.98, 1.41, 16.5], [0.0, 0.0, 16.5], [0.0, 2.82, 16.5], [-3.46, 5.55, 29.48], [-4.3, 3.45, 29.16], [-4.98, 1.28, 28.3], [-1.12, 2.07, 27.18], [-3.42, 2.63, 27.16], [-3.4, 5.63, 25.11], [-4.14, 3.43, 25.07], [-4.94, 1.31, 24.01], [-1.15, 2.02, 22.96], [-3.4, 2.63, 22.9], [-3.46, 5.51, 20.79], [-4.16, 3.31, 20.78], [-5.0, 1.14, 19.56], [-4.18, 4.58, 18.47], [-3.25, 2.42, 18.8], [-9.45, 5.55, 29.48], [-10.29, 3.45, 29.16], [-10.97, 1.28, 28.3], [-7.11, 2.07, 27.18], [-9.4, 2.63, 27.16], [-9.39, 5.63, 25.11], [-10.13, 3.43, 25.07], [-10.93, 1.31, 24.01], [-7.12, 2.03, 22.94], [-9.39, 2.67, 22.9], [-9.36, 0.06, 20.9], [-10.15, 3.53, 20.85], [-10.9, 1.43, 19.83], [-9.93, 5.2, 18.62], [-9.53, 2.86, 18.64], [-6.45, 2.73, 29.48], [-7.3, 0.63, 29.16], [-7.97, 4.1, 28.3], [-4.12, 4.89, 27.18], [-6.41, 5.45, 27.16], [-6.39, 2.81, 25.11], [-7.13, 0.61, 25.07], [-7.93, 4.14, 24.01], [-4.15, 4.82, 22.94], [-6.39, 5.46, 22.9], [-6.41, 2.73, 20.77], [-7.14, 0.56, 20.82], [-7.93, 4.12, 19.74], [-7.37, 1.88, 18.61], [-6.49, 5.38, 18.48], [-0.47, 2.73, 29.48], [-1.31, 0.63, 29.16], [-1.98, 4.1, 28.3], [-10.1, 4.89, 27.18], [-0.42, 5.45, 27.16], [-0.4, 2.81, 25.11], [-1.14, 0.61, 25.07], [-1.94, 4.14, 24.01], [-10.13, 4.87, 22.97], [-0.42, 5.48, 22.9], [-0.42, 2.82, 20.89], [-1.2, 0.61, 20.84], [-1.93, 4.12, 19.66], [-1.01, 1.99, 18.62], [-0.29, 5.44, 18.77]], "relaxed_positions_A": [[-7.98, 1.41, 6.52], [-7.98, 4.23, 6.52], [-5.99, 2.82, 6.52], [-5.99, 0.0, 6.52], [-5.99, 4.23, 8.51], [-5.99, 1.41, 8.51], [-7.98, 0.0, 8.51], [-7.98, 2.82, 8.51], [-7.98, 1.41, 10.51], [-7.98, 4.23, 10.51], [-5.99, 2.82, 10.51], [-5.99, 0.0, 10.51], [-5.99, 4.24, 12.51], [-5.99, 1.41, 12.51], [-7.99, -0.01, 12.5], [-7.99, 2.82, 12.5], [-8.0, 1.38, 14.49], [-8.0, 4.24, 14.5], [-6.0, 2.81, 14.51], [-6.01, -0.02, 14.52], [-6.01, 4.16, 16.65], [-6.0, 1.42, 16.55], [-8.04, -0.0, 16.54], [-7.96, 2.8, 16.35], [-3.99, 1.41, 6.52], [-3.99, 4.23, 6.52], [-2.0, 2.82, 6.52], [-2.0, 0.0, 6.52], [-2.0, 4.23, 8.51], [-2.0, 1.41, 8.51], [-3.99, 0.0, 8.51], [-3.99, 2.82, 8.51], [-3.99, 1.41, 10.51], [-3.99, 4.23, 10.51], [-2.0, 2.82, 10.51], [-2.0, 0.0, 10.51], [-2.0, 4.24, 12.52], [-2.0, 1.41, 12.52], [-4.0, 0.01, 12.49], [-3.99, 2.82, 12.49], [-4.0, 1.41, 14.48], [-4.01, 4.25, 14.47], [-2.01, 2.84, 14.52], [-2.0, -0.01, 14.54], [-1.98, 4.24, 16.85], [-2.06, 1.45, 16.53], [-3.99, 0.0, 16.44], [-4.05, 2.88, 16.36], [0.0, 1.41, 6.52], [0.0, 4.23, 6.52], [-9.98, 2.82, 6.52], [-9.98, 0.0, 6.52], [-9.98, 4.23, 8.51], [-9.98, 1.41, 8.51], [0.0, 0.0, 8.51], [0.0, 2.82, 8.51], [0.0, 1.41, 10.51], [0.0, 4.23, 10.51], [-9.98, 2.82, 10.51], [-9.98, 0.0, 10.51], [-9.98, 4.23, 12.52], [-9.98, 1.4, 12.51], [-0.0, -0.0, 12.5], [-0.0, 2.83, 12.49], [-0.02, 1.41, 14.47], [0.0, 4.24, 14.5], [-9.99, 2.79, 14.52], [-9.99, 0.0, 14.54], [-10.01, 4.17, 16.54], [-10.02, 1.43, 16.76], [-0.03, 0.05, 16.45], [-0.04, 2.81, 16.4], [-3.39, 5.58, 29.48], [-4.23, 3.48, 29.16], [-4.9, 1.31, 28.3], [-1.05, 2.1, 27.18], [-3.34, 2.66, 27.15], [-3.32, 5.67, 25.1], [-4.06, 3.47, 25.07], [-4.86, 1.35, 24.01], [-1.07, 2.05, 22.96], [-3.32, 2.67, 22.91], [-3.37, 5.56, 20.82], [-4.09, 3.36, 20.8], [-4.87, 1.25, 19.66], [-4.15, 4.51, 18.57], [-3.15, 2.4, 18.65], [-9.38, 5.58, 29.48], [-10.22, 3.48, 29.16], [-10.89, 1.31, 28.3], [-7.04, 2.1, 27.18], [-9.33, 2.66, 27.15], [-9.31, 5.67, 25.1], [-10.05, 3.47, 25.07], [-10.85, 1.35, 24.01], [-7.05, 2.08, 22.94], [-9.31, 2.71, 22.89], [-9.28, 0.11, 20.87], [-10.06, 3.58, 20.83], [-10.81, 1.47, 19.76], [-9.99, 5.15, 18.64], [-9.39, 2.89, 18.62], [-6.38, 2.76, 29.48], [-7.22, 0.66, 29.16], [-7.9, 4.13, 28.3], [-4.04, 4.92, 27.18], [-6.34, 5.49, 27.15], [-6.32, 2.84, 25.1], [-7.06, 0.64, 25.07], [-7.86, 4.17, 24.01], [-4.07, 4.86, 22.96], [-6.32, 5.52, 22.89], [-6.33, 2.86, 20.8], [-7.05, 0.69, 20.79], [-7.83, 4.27, 19.68], [-7.1, 2.15, 18.58], [-6.28, 5.55, 18.49], [-0.39, 2.76, 29.48], [-1.24, 0.66, 29.16], [-1.91, 4.13, 28.3], [-10.03, 4.92, 27.18], [-0.35, 5.49, 27.15], [-0.33, 2.84, 25.1], [-1.07, 0.64, 25.07], [-1.87, 4.17, 24.01], [-10.04, 4.91, 22.96], [-0.33, 5.51, 22.91], [-0.34, 2.86, 20.88], [-1.1, 0.65, 20.83], [-1.91, 4.12, 19.68], [-0.89, 2.05, 18.58], [-0.32, 5.48, 18.79]], "largest_force_eV_per_A": 0.059}, "run_times": ["structure search with the learned potential PET-MAD and D3 (132 atoms): 139 s on 16 vCPUs (AMD EPYC).", "r²SCAN+rVV10 relaxation of a slab in our DFT code, 4 runs (60 to 132 atoms): 135 to 3,778 s each on 16 vCPUs (AMD EPYC, Intel Xeon).", "r²SCAN+rVV10 single point of a slab in our DFT code (132 atoms): 1,615 s on 60 vCPUs (Intel Xeon).", "r²SCAN+rVV10 single point of a slab in our DFT code, 2 runs (60 to 72 atoms): 124 to 264 s each on 16 vCPUs (AMD EPYC, Intel Xeon)."]}